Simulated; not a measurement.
{"conductor": "Ru (hcp)", "grain_boundary": "asymmetric 86° boundary (8 -9 1 5)/(4 -3 -1 -15)", "guest": "O", "series": ["O at the asymmetric 86° boundary (8 -9 1 5)/(4 -3 -1 -15) of Ru (hcp)", "1.93 guests per nm² at the asymmetric 86° boundary (8 -9 1 5)/(4 -3 -1 -15) of Ru (hcp)"], "method_of_the_energies": "Plane-wave PAW DFT in our DFT code, at 0 K, without vibrations or spin–orbit coupling. The periodic cell has 238 atoms, and two boundaries about 16 Å apart, which an inversion makes alike. r²SCAN relaxed its atoms (to 0.015 eV/Å, on a coarser mesh, and without the program's test for saddles) and its third vector. The energies are single points on a mesh of 20 k-points in the whole zone, in a single layer along the normal, with a Gaussian smearing of 0.15 eV extrapolated to none, and with the search for lower electronic states on. Those in PBEsol and RPBE are on r²SCAN's structures, scaled evenly to each method's own bulk volume. The plane waves fade out smoothly around 540 eV in r²SCAN, 510 eV in PBEsol and 510 eV in RPBE. The segregation energy is the mean cost of moving a guest to the boundary from the perfect crystal, so a negative one favours the boundary. In the perfect crystal the guest has the lowest of 3 forms that r²SCAN relaxed, in holes that a learned potential proposed or in an atom's place. That cell is fixed, and has 144 sites and 66 k-points. Any of the host's atoms that are gained or lost count at the bulk's energy. The clean boundary has the same cutoffs and k-points.", "method_of_the_resistance": "Landauer transmission at zero bias between two semi-infinite perfect crystals, from plane-wave PAW DFT in our DFT code, in r²SCAN, PBEsol and LAK (the meta-GGA of Lebeda, Aschebrock and Kümmel), all on one structure. The junction's potential comes from a slab of 352 atoms, with about 15 Å or more of each crystal, k-points that span 38 Å or more, a Gaussian smearing of 0.1 eV and no search for lower electronic states. Each crystal's potential comes from a bulk run of its own. The plane waves fade out smoothly around 540 eV in r²SCAN, 510 eV in PBEsol and 570 eV in LAK. The conductance per area, G, is averaged over the electrons' energies at 300 K, with the atoms at rest, and is summed over 52 inequivalent k-points in r²SCAN, on a fixed mesh of 10×10. With G₁ and G₂ the perfect crystals' ballistic conductances, the specific resistance is 1/G − (1/G₁ + 1/G₂)/2, a formula that takes the arriving electrons' directions to be randomised. 1 fΩ m² is 10⁻¹⁵ Ω m². The junction is one boundary of the periodic cell, cut midway to the next on each side, and not relaxed again. The program's second, refined self-consistent run was left out.", "structure_found_by": "The clean boundary is the lowest that r²SCAN relaxed after a search on learned potentials. Each of its repeats was given 2 guests. 2 independent searches, and one more from their best, made 4,437 trials on the learned NEP89 and PET-MAD-XS, many with annealing, that varied the guests' places and the host's atoms. The learned PET-MAD ranked the best, and another learned potential annealed the lowest again. r²SCAN relaxed 12 candidates, and this is the lowest that ended soundly, as the relaxation's mesh ranked them. No larger repeat was tried, and the search kept the boundary to a layer about 10 Å thick. The host could rebuild, so the added resistance includes any change of the host's own form, and the segregation energy any gain that the clean boundary's search had missed.", "tests": "For three lone O and C atoms at such boundaries in Ru and Cu, finer meshes at the boundary changed the segregation energy by at most 0.025 eV (2.5%). A finer sum over k-points, with 15 Å of each crystal in place of 11, changed the added resistance by at most 3% of itself. Thicker grains weren't tested with a guest. Without one, grains about 1.7 times as thick changed the resistance by 7% in MoSi2, by 4% in Cu and by under 2% in seven other conductors. On 15 ordered grain boundaries in 11 conductors, 25 Å of each crystal in the slab changed the resistance by at most 0.5%. As a second code, SIESTA with TBtrans repeated 21 of our smaller general boundaries and faults in PBEsol, on the same structures and by the same formula. Of those, 9 had guests, and all were drawn at random. Our DFT code's whole resistance differed from SIESTA's by a median 0.9%, and by at most 19%.", "lab_check": "We found no usable measurement of what a known amount of an impurity adds to a boundary's resistance. On elemental metals' clean boundaries this method missed its lab check, as in earlier studies, since real polycrystals resisted up to several times as much. These energies haven't been compared with measurements.", "geometry": {"chosen": "At random, from the boundaries with unlike planes on the two sides that fit a small periodic cell, are turned by over 15° and lie over 10° from a symmetric one. It stands for a general boundary, but isn't a draw from a real film's.", "lower grain": {"plane": "(8 -9 1 5)", "along_x": "[0 -1 1 -2]"}, "upper grain": {"plane": "(4 -3 -1 -15)", "along_x": "[-2 -5 7 0]"}, "disorientation_deg": 86, "that_smallest_equivalent_rotation's_axis_from_the_boundary's_normal_deg": 52, "largest_strain_of_either_grain_in_the_plane_percent": 0.14, "r²SCAN_lattice_constants_A": [2.704, 2.704, 4.262]}, "doubts": ["Some of these results are doubtful; see the notes after them."], "guests_per_nm2": 1.93, "segregation_energy_eV": {"r²SCAN": -2.76, "PBEsol": -2.83, "RPBE": -2.6}, "resistance": {"r²SCAN": {"specific_resistance_fOhm_m2": 0.84, "conductance_per_fOhm_m2": 0.6901, "perfect_crystal's_ballistic_conductance_per_fOhm_m2": {"lower grain": 1.53, "upper grain": 1.76}, "percent_of_channels_reflected": {"lower grain": 55.0, "upper grain": 60.8}, "percent_that_must_reflect_for_want_of_a_channel_at_the_same_wavevector_of_this_cell": {"lower grain": 0.0, "upper grain": 13.0}, "change_in_the_resistance_on_every_other_k_point_percent": 0.7}, "PBEsol": {"specific_resistance_fOhm_m2": 0.836, "conductance_per_fOhm_m2": 0.6901, "perfect_crystal's_ballistic_conductance_per_fOhm_m2": {"lower grain": 1.53, "upper grain": 1.75}, "percent_of_channels_reflected": {"lower grain": 54.8, "upper grain": 60.6}, "percent_that_must_reflect_for_want_of_a_channel_at_the_same_wavevector_of_this_cell": {"lower grain": 0.0, "upper grain": 13.0}, "change_in_the_resistance_on_every_other_k_point_percent": 0.5}, "LAK": {"specific_resistance_fOhm_m2": 0.852, "conductance_per_fOhm_m2": 0.6849, "perfect_crystal's_ballistic_conductance_per_fOhm_m2": {"lower grain": 1.54, "upper grain": 1.77}, "percent_of_channels_reflected": {"lower grain": 55.4, "upper grain": 61.3}, "percent_that_must_reflect_for_want_of_a_channel_at_the_same_wavevector_of_this_cell": {"lower grain": 0.0, "upper grain": 13.0}, "change_in_the_resistance_on_every_other_k_point_percent": 0.8}}, "its_range_across_methods_as_percent_of_their_mean": 1.8, "resistivity_that_one_such_boundary_across_a_line_every_10_nm_would_add_uOhm_cm": {"r²SCAN": 8.4, "PBEsol": 8.36, "LAK": 8.52}, "the_clean_boundary": {"r²SCAN_energy_J_m2": 2.27, "specific_resistance_fOhm_m2": {"r²SCAN": 0.814, "PBEsol": 0.816, "LAK": 0.822}}, "added_resistance": {"fOhm_m2": {"r²SCAN": 0.026, "PBEsol": 0.021, "LAK": 0.03}, "as_percent_of_the_clean": {"r²SCAN": 3.1, "PBEsol": 2.6, "LAK": 3.6}, "agreement": "Every method has the resistance rise.", "fOhm_m2_on_every_other_k_point": {"r²SCAN": 0.026, "PBEsol": 0.02, "LAK": 0.03}}, "the_boundary": {"about": "In r²SCAN, against the perfect crystal with as many atoms. An atom is disturbed if its dozen or so nearest neighbours lie, as a root mean square, over 0.26 Å from their places on either side. Those counts, the distances and the holes are of the host's atoms alone. A guest's neighbours reach to 1.25 times its shortest bond to another element, allowing for the atoms' sizes.", "guests": [{"height_over_the_boundary's_plane_A": -0.1, "neighbours_A": [["Ru", 2.0], ["Ru", 2.02], ["Ru", 2.06], ["Ru", 2.07]], "Voronoi_volume_A3": 11.9, "Bader_charge_e": -0.98}, {"height_over_the_boundary's_plane_A": 0.0, "neighbours_A": [["Ru", 2.0], ["Ru", 2.04], ["Ru", 2.06], ["Ru", 2.08]], "Voronoi_volume_A3": 12.1, "Bader_charge_e": -0.98}], "the_guest_in_the_bulk": {"sort": "an added atom", "neighbours_A": [["Ru", 1.88], ["Ru", 1.91], ["Ru", 1.91], ["Ru", 1.91]], "Voronoi_volume_A3": 9.9, "Bader_charge_e": -0.98}, "host's_atoms_gained_by_each_repeat": 1, "with_the_guests": {"repeat's_area_A2": 103.6, "excess_volume_A3_per_A2": 0.43, "disturbed_atoms_per_nm2": 35.7, "thickness_of_their_layer_A": 5.5, "change_in_pairs_within_3.24_A_per_nm2": {"Ru–Ru": -24.1}, "shortest_distances_A": {"Ru–Ru": {"here": 2.41, "in_the_bulk": 2.64}}, "roomiest_hole's_distance_to_its_atoms_A": {"here": 2.17, "in_the_bulk": 1.89}}, "clean": {"repeat's_area_A2": 103.6, "excess_volume_A3_per_A2": 0.33, "disturbed_atoms_per_nm2": 38.6, "thickness_of_their_layer_A": 6.7, "change_in_pairs_within_3.24_A_per_nm2": {"Ru–Ru": -19.3}, "shortest_distances_A": {"Ru–Ru": {"here": 2.38, "in_the_bulk": 2.64}}, "roomiest_hole's_distance_to_its_atoms_A": {"here": 2.19, "in_the_bulk": 1.89}}}, "structure": {"repeat_in_the_plane_A": [[9.7382, 0.0, 0.0], [0.3638, 10.6345, 0.0]], "lower_crystal": {"fills_the_heights_below_A": -0.13, "vectors_A": [[9.7382, 0.0, 0.0], [0.3638, 10.6345, 0.0], [1.1266, -2.4437, 0.2608]], "atoms_A": [["Ru", 15.355, 1.09, -0.022], ["Ru", 13.862, 0.629, 2.108]]}, "atoms_between_A": [["Ru", 5.617, 1.084, -0.022], ["Ru", 4.485, 9.551, 0.022], ["Ru", 7.105, 9.28, 0.234], ["Ru", 5.607, 7.1, 0.284], ["Ru", 8.231, 6.842, 0.492], ["Ru", 6.735, 4.663, 0.555], ["Ru", 9.357, 4.389, 0.755], ["Ru", 7.862, 2.215, 0.814], ["Ru", 0.747, 1.945, 1.02], ["Ru", 9.35, 10.405, 1.059], ["Ru", 2.234, 10.136, 1.278], ["Ru", 0.751, 7.959, 1.314], ["Ru", 3.361, 7.694, 1.52], ["Ru", 1.872, 5.512, 1.576], ["Ru", 4.488, 5.255, 1.816], ["Ru", 2.997, 3.081, 1.85], ["Ru", 5.619, 2.812, 2.075], ["Ru", 4.116, 0.633, 2.094], ["Ru", 6.742, 0.363, 2.322], ["Ru", 5.601, 8.807, 2.36], ["Ru", 8.247, 8.559, 2.586], ["Ru", 6.746, 6.371, 2.621], ["Ru", 9.375, 6.106, 2.839], ["Ru", 7.872, 3.926, 2.912], ["Ru", 0.77, 3.671, 3.145], ["Ru", 9.002, 1.5, 3.18], ["Ru", 1.88, 1.24, 3.363], ["Ru", 0.758, 9.712, 3.424], ["Ru", 3.369, 9.427, 3.632], ["Ru", 1.888, 7.213, 3.639], ["Ru", 4.469, 6.931, 3.924], ["Ru", 3.009, 4.768, 3.984], ["Ru", 5.624, 4.52, 4.159], ["Ru", 4.125, 2.36, 4.214], ["Ru", 6.752, 2.112, 4.42], ["Ru", 5.612, 10.553, 4.451], ["Ru", 8.247, 10.278, 4.668], ["Ru", 6.712, 8.138, 4.694], ["Ru", 9.37, 7.83, 4.837], ["Ru", 7.865, 5.696, 4.966], ["Ru", 0.733, 5.39, 5.137], ["Ru", 9.004, 3.225, 5.302], ["Ru", 1.882, 2.91, 5.451], ["Ru", 0.376, 0.745, 5.557], ["Ru", 1.835, 8.874, 5.649], ["Ru", 2.927, 0.515, 5.707], ["Ru", 4.482, 8.596, 5.943], ["Ru", 2.877, 6.568, 6.087], ["Ru", 5.614, 6.344, 6.217], ["Ru", 4.127, 4.025, 6.329], ["Ru", 5.179, 1.606, 6.471], ["Ru", 6.82, 3.759, 6.537], ["Ru", 7.805, 1.337, 6.709], ["Ru", 6.736, 9.898, 6.73], ["Ru", 7.991, 7.394, 6.91], ["Ru", 9.264, 9.56, 7.078], ["Ru", 9.149, 5.169, 7.25], ["O", 2.847, 5.103, 7.454], ["O", 5.503, 4.918, 7.615], ["Ru", 4.378, 10.264, 7.775], ["Ru", 1.851, 9.815, 7.877], ["Ru", 1.548, 3.599, 7.996], ["Ru", 6.021, 8.225, 8.311], ["Ru", 8.821, 2.953, 8.323], ["Ru", 3.506, 7.868, 8.471], ["Ru", 0.836, 7.34, 8.524], ["Ru", 3.544, 1.962, 8.632], ["Ru", 6.175, 2.297, 8.674], ["Ru", 0.893, 1.302, 8.994], ["Ru", 7.994, 6.552, 9.173], ["Ru", 8.012, 0.565, 9.266], ["Ru", 5.399, 5.945, 9.374], ["Ru", 2.772, 5.445, 9.49], ["Ru", 5.91, 10.6, 9.647], ["Ru", 9.884, 4.858, 9.785], ["Ru", 3.183, 10.035, 9.956], ["Ru", 0.47, 9.418, 10.052], ["Ru", 7.279, 4.232, 10.067], ["Ru", 4.625, 3.617, 10.326], ["Ru", 7.635, 8.852, 10.372], ["Ru", 2.041, 3.027, 10.522], ["Ru", 4.997, 8.208, 10.649], ["Ru", 2.357, 7.649, 10.816], ["Ru", 9.146, 2.405, 10.835], ["Ru", 9.551, 7.059, 11.095], ["Ru", 6.544, 1.82, 11.158], ["Ru", 3.92, 1.248, 11.323], ["Ru", 6.864, 6.434, 11.443], ["Ru", 1.264, 0.651, 11.576], ["Ru", 4.239, 5.837, 11.643], ["Ru", 8.406, 0.045, 11.875], ["Ru", 1.642, 5.252, 11.903], ["Ru", 6.137, 10.059, 12.15], ["Ru", 8.771, 4.649, 12.156], ["Ru", 3.509, 9.456, 12.422], ["Ru", 6.142, 4.067, 12.457], ["Ru", 0.904, 8.905, 12.637], ["Ru", 3.513, 3.464, 12.688], ["Ru", 8.018, 8.285, 12.912], ["Ru", 0.919, 2.879, 12.946], ["Ru", 5.378, 7.689, 13.199], ["Ru", 8.035, 2.278, 13.232], ["Ru", 2.755, 7.108, 13.426], ["Ru", 5.389, 1.673, 13.484], ["Ru", 9.886, 6.51, 13.693], ["Ru", 2.775, 1.085, 13.733], ["Ru", 7.273, 5.903, 13.958], ["Ru", 0.158, 0.496, 13.996], ["Ru", 4.638, 5.311, 14.207], ["Ru", 7.639, 10.533, 14.252], ["Ru", 2.02, 4.72, 14.468], ["Ru", 5.012, 9.94, 14.539], ["Ru", 9.146, 4.134, 14.748], ["Ru", 2.387, 9.346, 14.797], ["Ru", 6.521, 3.528, 14.999], ["Ru", 9.511, 8.747, 15.031], ["Ru", 3.897, 2.935, 15.259], ["Ru", 6.884, 8.152, 15.306], ["Ru", 1.278, 2.342, 15.517], ["Ru", 4.257, 7.555, 15.568]], "upper_crystal": {"fills_the_heights_above_A": 15.673, "vectors_A": [[-9.7382, 0.0, 0.0], [-0.3638, -10.6345, 0.0], [-2.6212, -0.5951, 0.2604]], "atoms_A": [["Ru", 4.267, 7.56, 15.564], ["Ru", 4.644, 5.318, 14.219]]}}, "notes_on_the_results": {"doubts": ["The host has changed its form, which the added resistance includes. With the guests taken out again, r²SCAN relaxes it to 0.65 eV a repeat above the clean form, where it has 0.752 fΩ m² against the clean form's 0.814."]}, "run_times": ["search for the boundary's low forms, on the learned potentials NEP89, PET-MAD-XS and PET-MAD, 3 runs: 3,799 to 3,916 s each on 32 vCPUs (AMD EPYC).", "anneals by molecular dynamics, and relaxations with a learned potential, and not DFT (238 atoms): 339 s on one shared H100.", "r²SCAN relaxation of a form of the boundary, in our DFT code, 12 runs (234 to 238 atoms): 20 to 33 s each on one H100.", "r²SCAN single points of the grains' perfect crystals, in our DFT code, 2 runs (2 atoms): 8 to 21 s each on one H200.", "r²SCAN relaxation of the clean boundary, in our DFT code (232 atoms): 12 s on one H200.", "relaxations of the guest in the perfect crystal's holes, on the learned potential PET-MAD (145 atoms): 95 s on 16 vCPUs (Intel Xeon).", "r²SCAN relaxation of the guest in the perfect crystal, in our DFT code, 3 runs (144 to 145 atoms): 184 to 344 s each on 16 vCPUs (AMD EPYC).", "r²SCAN single point of the perfect supercell, in our DFT code (144 atoms): 56 s on 16 vCPUs (AMD EPYC).", "r²SCAN single point of the guest in the perfect crystal, in our DFT code (145 atoms): 90 s on one H200.", "r²SCAN single point of the perfect supercell, in our DFT code (144 atoms): 72 s on one H200.", "PBEsol relaxation of the bulk, in our DFT code (2 atoms): 8 s on 16 vCPUs (AMD EPYC).", "PBEsol single point of the guest in the perfect crystal, in our DFT code (145 atoms): 56 s on one H200.", "PBEsol single point of the perfect supercell, in our DFT code (144 atoms): 40 s on one H200.", "RPBE relaxation of the bulk, in our DFT code (2 atoms): 9 s on 16 vCPUs (AMD EPYC).", "RPBE single point of the guest in the perfect crystal, in our DFT code (145 atoms): 57 s on one H200.", "RPBE single point of the perfect supercell, in our DFT code (144 atoms): 44 s on one H200.", "r²SCAN single point of the bicrystal with its guests, in our DFT code (238 atoms): 233 s on one H100.", "PBEsol single point of the bicrystal with its guests, in our DFT code (238 atoms): 99 s on one H100.", "PBEsol single points of the grains' perfect crystals, in our DFT code (2 atoms): 9 s on one H200.", "RPBE single point of the bicrystal with its guests, in our DFT code (238 atoms): 59 s on one H100.", "RPBE single points of the grains' perfect crystals, in our DFT code (2 atoms): 10 s on one H200.", "r²SCAN single point of the bicrystal, in our DFT code (232 atoms): 176 s on one H200.", "PBEsol single point of the bicrystal, in our DFT code (232 atoms): 81 s on one H200.", "RPBE single point of the bicrystal, in our DFT code (232 atoms): 50 s on one H200.", "r²SCAN transmission in our DFT code, 2 runs (350 to 352 atoms): 362 to 369 s each on one H100.", "PBEsol transmission in our DFT code (352 atoms): 329 s on one H100.", "LAK transmission in our DFT code (352 atoms): 419 s on one H100.", "r²SCAN transmission in our DFT code (349 atoms): 325 s on one H200.", "PBEsol transmission in our DFT code (349 atoms): 302 s on one H200.", "LAK transmission in our DFT code (349 atoms): 375 s on one H200.", "r²SCAN relaxation of the boundary with its guests taken out again, in our DFT code (234 atoms): 20 s on one H100."]}